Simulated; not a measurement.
{"formula": "PbO", "space_group": "Pbcm", "property": "point defect", "of": {"defect": "O vacancy"}, "method": {"name": "DD-RSH-CAM supercell at one k-point, with the atoms held where r²SCAN+rVV10 left them after a search in PBEsol, and corrected for its size", "program": "VASP 6.6.1, with our DFT code for the band gap and the permittivities, and pydefect 0.10.1 for the correction", "known_error": "Seven anion vacancies' levels were 0.2 eV from measured ones on average."}, "notes": ["Charges from +2 to −4 were calculated, in a supercell of 64 atoms whose images lie 11.1 Å apart. There, at one mean-value k-point, away from Γ, VASP relaxed 22 defect structures with PBEsol, and then, with r²SCAN+rVV10, the best at each charge that the defect held. A relaxation stops, often at its first step in the second functional, once it is predicted to gain under 4 meV more in the first or 8 meV in the second, and that gain is counted. One that runs out of steps may have up to 50 meV left. The size correction (after Kumagai and Oba) uses a static permittivity of 9 to over 200 by axis.", "VASP then ran DD-RSH-CAM on seven of the defect's structures and on the perfect cell, with the atoms held. Those are the states that were stable in r²SCAN or might become so, and the hybrid hasn't tested any other charge. The valence-band top is the perfect cell's highest level, moved by r²SCAN's step from its k-point to the true top, and the gap of 3.4 eV is DD-RSH-CAM's by our DFT code. These values leave out spin–orbit coupling, which narrows the ground state's gap by 0.12 eV. DD-RSH-CAM's share of exact exchange falls from 100% at short range to 16% at long range, which is the inverse of the crystal's electronic permittivity, and is half way between at 0.4 Å.", "In our tests on nine oxides of Zn, Cd or main-group metals, DD-RSH-CAM's gap was always wider than the measured one, by 0.7 eV on average. So this gap may be too wide, and levels may lie nearer one edge or both than is given.", "The remaining notes are on the crystal's structure and ground state.", "The crystal's relaxation began in space group Pca2_1 with 8 atoms in the primitive cell, and ended within 0.03 Å of the higher symmetry of space group Pbcm.", "The gap in r²SCAN+rVV10 is typically 20 to 30% too narrow, by our tests.", "With spin–orbit coupling a gap in r²SCAN+rVV10 is usually too narrow, so it needn't be nearer the real one than the gap without."], "values": {"host_band_gap_eV": 3.38, "stable_charges": [2, 0], "further_charges_may_be_stable": true, "transition_levels": [{"charges": "+2/0", "above_valence_band_eV": 2.34, "below_conduction_band_eV": 1.04}]}, "structure": {"cell": {"a": 5.93, "b": 5.508, "c": 4.706}, "sites": [["Pb", "4d", 0.2298, 0.0109, 0.25], ["O", "4d", 0.1329, 0.407, 0.25]], "relaxed_in": "r²SCAN+rVV10", "starting_structure": "a calculated one from the Materials Project"}, "ground_state": {"method": "r²SCAN+rVV10", "program": "our DFT code", "energy_above_hull_meV_per_atom": 0, "magnetic_order": "none"}, "notes_on_the_results": {"notes": ["As the Fermi level rises through the gap, the defect's charge goes from +2 to 0. (+2/0) lies 2.34 eV above the valence-band top and 1.04 eV below the conduction-band bottom. It takes more than one electron at once, but there the charge +1 lies 0.04 eV higher, so near that a negative U isn't shown. No negative state was found to be stable in the gap (though the crossing (0/−2) lies only 0.15 eV inside the conduction band).", "Counting from the valence-band top, the study from r²SCAN+rVV10's energies, in HSE06's gap of 3.0 eV, has (+2/0) at 1.91 eV. That puts (+2/0) 1.05 eV below HSE06's conduction-band bottom.", "At a charge of +2, its 4 nearest Pb (at first 2.23 to 2.46 Å away) move by 0.1 to 0.4 Å outwards. At a charge of 0, its 4 nearest Pb (at first 2.23 to 2.46 Å away) move by up to 0.1 Å outwards and 0.3 Å inwards."]}, "run_times": {"this_property": ["Our DFT code, r²SCAN DFPT permittivity and Born charges with their ground state (8 atoms, 96 k-points, further k-points of its own for the field's response): 15 s on 16 vCPUs (AMD EPYC).", "Our DFT code, RPA@r²SCAN dielectric matrix at one q-point with its ground state (8 atoms, 4 k-points, 641 empty bands, 150 eV screening cutoff): 17 s on 16 vCPUs (AMD EPYC).", "Our DFT code, DD-RSH-CAM single point (8 atoms, 64 k-points): 37 s on 16 vCPUs (AMD EPYC).", "Our DFT code, DD-RSH-CAM's screened stand-in single point with band energies (8 atoms, 64 k-points, bands at 5 k-points): 62 s on 16 vCPUs (AMD EPYC).", "Our DFT code, r²SCAN single point, 2 runs (8 atoms): 5 s (72 k-points) and 8 s (240 k-points) on 4 vCPUs (AMD EPYC 9R45).", "Our DFT code, r²SCAN single point with band energies, 4 runs (8 atoms): from 6 s (72 k-points, bands at 15 k-points) to 11 s (72 k-points, bands at 91 k-points) on 4 vCPUs, summing to 37 s.", "Our DFT code, r²SCAN single point with band energies (8 atoms, 72 k-points, bands at 49 k-points): 4 s on 16 vCPUs (AMD EPYC).", "Our DFT code, HSE06 single point with band energies (8 atoms, 64 k-points, bands at 5 k-points): 53 s on 16 vCPUs (AMD EPYC).", "Our DFT code, r²SCAN DFPT Γ-point phonons, permittivity and Born charges with their ground state (8 atoms, 96 k-points, further k-points of its own for the field's response): 1.8 min on 4 vCPUs (Intel Xeon Platinum 8375C).", "Our DFT code, r²SCAN DFPT Γ-point phonons with their ground state (8 atoms, 384 k-points): 72 s on 4 vCPUs (AMD EPYC 9R45).", "pydefect, finite-size charge corrections, 30 runs: 2 to 4 s each on 4 vCPUs, summing to 94 s.", "Its runs, timed or not, include those on the perfect crystal, and the semilocal search for the defect's structures."]}}